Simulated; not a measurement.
{"what": "The passage of one Co atom through graphene with a divacancy rebuilt as three pentagons and three heptagons.", "series": ["Metals through graphene with a divacancy rebuilt as three pentagons and three heptagons (the metal changes)", "Co through openings in graphene (the opening changes)"], "method": "Plane-wave PAW DFT in our DFT code, with a smooth cutoff about 510 eV, Gaussian smearing of 0.05 eV, a dipole correction and a search for lower electronic states at each minimum and top. Structures, and every value that names no other method, are from r²SCAN+rVV10 on a shifted 2×2 k-mesh, at its own lattice constant. The values of HSE06+rVV10, rev-vdW-DF2, RPBE are single points at those structures, and not their own minima or saddles. HSE06's rVV10 has our DFT code's own fitted damping. RPBE has no dispersion. Each value under energies includes the change that r²SCAN+rVV10 gave on a shifted 4×4 k-mesh. The periodic cell is neutral, with one guest, and the sheet free-standing, with no substrate, metal film or field. Energies are static, with no zero-point or thermal terms, and with collinear spin and no spin–orbit coupling.", "search": "The learned potential PET-MAD-S 1.6 proposed the structures: it dropped the atom on up to ten spots of each face (or of one, where they're alike) and put it at 16 random places in the sheet, all within 2.3 Å of the defect's middle, and relaxed 3 ways through, of which 1 had its minima relaxed in DFT. The minima and tops given here were then relaxed in r²SCAN+rVV10, with every atom free and the cell fixed, the tops by a climbing elastic band. The atom was also dropped into the widest channel in r²SCAN+rVV10 itself. The path is the lowest over all those hops, which may be joined through copies by symmetry. Hops that looked far lower than the highest weren't climbed. No path was tried on which the atom stays behind in place of one of the sheet's, so a lower route may exist. The landings and the path were chosen on the coarser k-mesh. In choosing the deepest minimum, one more within 0.15 eV of the lowest was also compared on the finer one.", "lab_check": "The barriers are unchecked, as we found no measured one for a metal's passage through a known opening. Against related measurements, mostly on supported sheets or bulk crystals, r²SCAN+rVV10 missed two of our marks. Taking a top under the free atom's energy plus 0.3 eV as passable, it gave 4 of 5 reported outcomes (3 of them inferred with DFT's help), but not the only one that was blocked, Au at bilayer silica. For K on graphene it gave a binding 46% (0.46 eV) stronger, and a height just over 7% lower, than those on graphite, against marks of 25% and 7%. It met our marks on 6 bond lengths in graphene's holes (1.2% off on average; 4 are EXAFS fits of N-doped carbon powders) and on adatoms' sites and magnetism (5 of 6 right, but not Co's site).", "known_errors": "The search can miss a lower path or minimum. A second one, with other random starts and twice the effort, moved 5 of 58 random cases' barriers by over 0.1 eV: one down by 0.4 eV (53%), and four up by 8 to 14%. Another learned potential led DFT to a barrier over 0.1 eV lower in 2 of 27 (by 4 to 5%), and to such a deeper minimum in 1 of 28 (by 7% of its binding). Cells about twice as large moved 10 barriers by 0.05 eV on average (1.5% of their mean, but 45% of the smallest), and their binding energies by up to 7%, though the cases that depend most on the k-mesh weren't among them. In 4 cases VASP, on the same structures, differed by up to 0.02 eV in the barrier (at most 8%) and up to 0.13 eV in the binding energy (29% of that one).", "definitions": "A minimum counts if the guest has pulled none of the sheet's atoms from its place and lies within 3.1 Å of the defect's axis, or else only where no other was found. A landing is the lowest such one that an atom dropped from that side relaxed into, which can lie within the sheet, or at which the proposed paths stopped at over 0.5 Å from the middle on that side, if the way from there has the same top. A barrier is the path's top over that landing, so it leaves out the energy to get away again afterwards. The binding energy is the free atom's and the empty sheet's, less that of the deepest minimum that counts, which needn't lie on the path. A height is over the sheet's middle plane, as that lies about the atom. The solid metal is hcp Co.", "empty_sheet": {"cell": "C70", "unstrained_lattice_constant_A": 2.455, "faces_are_alike": true, "widest_straight_channel_radius_to_the_nuclei_A": 1.59, "buckling_A": 0.01, "cell_moment_muB": {"r²SCAN+rVV10": 0.0, "HSE06+rVV10": 0.0, "rev-vdW-DF2": 0.0, "RPBE": 0.0}, "about_the_moments": "On the finer k-mesh r²SCAN+rVV10 gives the cell 0.71 μB, so these moments, and the splitting of any levels, come partly from the coarser one.", "work_function_of_the_upper_face_eV": 4.74, "about": "This is the lowest form that was found from starts near the plain cut. One whose atoms have hopped to other sites could be lower."}, "free_atom_moment_muB": {"r²SCAN+rVV10": 3.0, "HSE06+rVV10": 3.0, "rev-vdW-DF2": 3.0, "RPBE": 3.0}, "energies": {"barrier_from_above_eV": {"r²SCAN+rVV10": 1.94, "HSE06+rVV10": 3.05, "rev-vdW-DF2": 1.69, "RPBE": 2.27}, "binding_energy_eV": {"r²SCAN+rVV10": 2.15, "HSE06+rVV10": 1.86, "rev-vdW-DF2": 2.19, "RPBE": 1.55}, "top_over_the_free_atom_eV": {"r²SCAN+rVV10": -0.21, "HSE06+rVV10": 1.19, "rev-vdW-DF2": -0.5, "RPBE": 0.71}, "deepest_minimum_over_the_solid_metal_eV": {"r²SCAN+rVV10": 2.75}, "top_over_the_solid_metal_eV": {"r²SCAN+rVV10": 4.69}, "deepest_minimum_over_an_adatom_on_the_perfect_sheet_eV": {"r²SCAN+rVV10": -1.32, "HSE06+rVV10": -1.58, "rev-vdW-DF2": -1.41, "RPBE": -1.42}, "top_over_an_adatom_on_the_perfect_sheet_eV": {"r²SCAN+rVV10": 0.62, "HSE06+rVV10": 1.46, "rev-vdW-DF2": 0.28, "RPBE": 0.85}}, "agreement": {"barrier_from_above": "The 4 functionals span 1.36 eV (70% of r²SCAN+rVV10's value), and agree on the sign.", "binding_energy": "The 4 functionals span 0.64 eV (30% of r²SCAN+rVV10's value), and agree on the sign.", "top_over_the_free_atom": "The 4 functionals span 1.69 eV (805% of r²SCAN+rVV10's value), and differ in sign."}, "rates": {"about": "log₁₀ of the passages a second of an atom at the upper landing, by Arrhenius's law with an assumed, and not calculated, attempt frequency of 10¹³ per second. It leaves out getting away on the far side, and the atom's leaving by easier ways.", "at_100_C": {"r²SCAN+rVV10": -13.2, "HSE06+rVV10": -28.2, "rev-vdW-DF2": -9.8, "RPBE": -17.7, "spread_in_decades": 18.4}, "at_400_C": {"r²SCAN+rVV10": -1.5, "HSE06+rVV10": -9.8, "rev-vdW-DF2": 0.3, "RPBE": -4.0, "spread_in_decades": 10.2}}, "landing_from_above": {"height_A": 1.72, "nearest_neighbours_A": {"C": [1.82]}, "guest_hirshfeld_moment_muB": 1.74, "guest_bader_charge_e": 0.71, "largest_move_of_a_sheet_atom_A": 0.15, "cell_moment_muB": {"r²SCAN+rVV10": 1.01, "HSE06+rVV10": 1.0, "rev-vdW-DF2": 1.0, "RPBE": 1.0}, "about_the_moments": "On the finer k-mesh r²SCAN+rVV10 gives the cell 1.8 μB, so these moments, and the splitting of any levels, come partly from the coarser one.", "work_function_of_the_upper_face_eV": 4.19}, "top_of_the_path": {"height_A": -0.07, "nearest_neighbours_A": {"C": [1.7, 1.7, 1.75, 1.89, 1.89]}, "guest_hirshfeld_moment_muB": 0.13, "guest_bader_charge_e": 0.68, "sheet_bonds_opened": ["C–C from 1.52 to 2.33 Å", "C–C from 1.52 to 2.33 Å"], "largest_move_of_a_sheet_atom_A": 0.5, "cell_moment_muB": {"r²SCAN+rVV10": 0.96, "HSE06+rVV10": 1.0, "rev-vdW-DF2": 0.0, "RPBE": 0.65}, "about_the_moments": "On the finer k-mesh r²SCAN+rVV10 gives the cell 0.2 μB, so these moments, and the splitting of any levels, come partly from the coarser one.", "work_function_of_the_upper_face_eV": 4.48, "energy_of_bending_the_sheet_alone_eV": 5.95}, "path": {"about": "From above to below, in r²SCAN+rVV10, without the finer mesh. Energies count from the landing from above, and the images' include the smearing's entropy.", "steps": [{"minimum_eV": 0.0, "height_A": 1.72, "nearest_neighbours_A": {"C": [1.82]}}, {"hop": "climbed", "top_eV": 1.9, "images_height_A": [1.72, 1.5, 1.1, 0.38, -0.07, -0.38, -0.72, -1.36, -1.45], "images_eV": [0.0, 0.11, 1.37, 1.77, 1.89, 1.8, 1.79, 0.72, 0.08], "images_cell_moment_muB": [1.0, 2.0, 2.0, 1.0, 1.0, 1.0, 1.0, 2.0, 3.0]}, {"minimum_eV": 0.08, "height_A": -1.45, "nearest_neighbours_A": {"C": [2.12, 2.13, 2.21, 2.23]}}, {"hop": "climbed", "top_eV": 0.11, "images_height_A": [-1.45, -1.5, -1.53, -1.59, -1.67, -1.71, -1.71, -1.72], "images_eV": [0.08, 0.1, 0.1, 0.09, 0.09, 0.06, 0.02, 0.0], "images_cell_moment_muB": [3.0, 1.9, 2.0, 2.0, 1.8, 1.1, 1.0, 1.0]}, {"minimum_eV": 0.0, "height_A": -1.72, "nearest_neighbours_A": {"C": [1.82]}}], "crosses_this_far_from_the_axis_A": 1.3}, "structures": {"about": "Cartesian positions in Å, from r²SCAN+rVV10, of the guest and of 24 of the sheet's atoms about its way.", "cell": [[14.728, 0.0, 0.0], [-7.364, 12.755, 0.0], [0.0, 0.0, 14.0]], "empty": ["C -1.27 3.60 0.00", "C -0.17 2.70 0.00", "C 2.36 -2.65 0.00", "C 3.62 -3.43 0.00", "C 2.42 -1.20 0.00", "C 2.42 1.20 0.00", "C 3.75 0.69 0.00", "C 1.12 3.37 0.00", "C 2.36 2.65 0.00", "C 3.75 -0.70 0.00", "C -3.47 0.72 0.00", "C -2.48 -2.90 0.00", "C -1.27 -3.59 0.00", "C -3.48 -0.72 0.00", "C -2.25 -1.50 0.00", "C -2.25 1.50 0.00", "C -2.48 2.90 0.00", "C 1.16 -4.84 0.00", "C -0.17 -2.70 0.00", "C 1.12 -3.37 0.00", "C 0.00 0.00 0.00", "C 1.49 0.00 0.00", "C -0.74 1.29 0.00", "C -0.74 -1.29 0.00"], "landing_from_above": ["Co 0.00 -0.01 1.67", "C -1.27 3.60 0.01", "C -0.17 2.72 0.00", "C 2.37 -2.66 -0.01", "C 3.62 -3.43 0.00", "C 2.44 -1.21 0.00", "C 2.44 1.21 0.00", "C 3.75 0.70 0.01", "C 1.12 3.38 -0.01", "C 2.37 2.66 -0.01", "C 3.75 -0.70 0.01", "C -3.48 0.72 -0.01", "C -2.48 -2.90 0.01", "C -1.27 -3.60 0.01", "C -3.49 -0.72 -0.01", "C -2.27 -1.51 0.00", "C -2.27 1.51 0.00", "C -2.48 2.90 0.01", "C 1.16 -4.85 0.00", "C -0.17 -2.72 0.00", "C 1.12 -3.38 -0.01", "C 0.00 0.00 -0.15", "C 1.50 0.00 0.01", "C -0.75 1.30 0.02", "C -0.75 -1.30 0.02"], "top_of_the_path": ["Co 0.66 -1.14 -0.09", "C -1.32 3.69 -0.18", "C -0.23 2.85 -0.23", "C 2.52 -2.93 0.23", "C 3.74 -3.59 0.25", "C 2.49 -1.55 0.11", "C 2.39 1.30 -0.11", "C 3.67 0.62 -0.03", "C 1.10 3.45 -0.17", "C 2.36 2.74 -0.13", "C 3.68 -0.80 0.07", "C -3.54 0.77 -0.17", "C -2.37 -2.86 -0.03", "C -1.15 -3.59 0.07", "C -3.55 -0.67 -0.13", "C -2.32 -1.42 -0.11", "C -2.35 1.62 -0.23", "C -2.54 2.99 -0.18", "C 1.24 -5.04 0.25", "C 0.10 -2.93 0.11", "C 1.28 -3.65 0.23", "C -0.22 0.37 -0.22", "C 1.29 0.43 -0.15", "C -0.89 1.54 -0.27", "C -1.02 -0.90 -0.15"]}, "run_times": ["relaxation with r²SCAN+rVV10 in our DFT code (2 atoms): 4 s on 8 vCPUs (AMD EPYC).", "starting structures, relaxed by the learned potential PET-MAD-S 1.6 (70 atoms): 69 s on 4 vCPUs (AMD EPYC).", "r²SCAN+rVV10 relaxations in our DFT code, with searches for lower electronic states, 11 runs (70 to 71 atoms): 52 to 620 s each on 16 vCPUs (AMD EPYC, Intel Xeon).", "a search for resting places and paths, by the learned potential PET-MAD-S 1.6 (71 atoms): 433 s on 8 vCPUs (AMD EPYC).", "r²SCAN+rVV10 climbing elastic band in our DFT code, with a search for lower electronic states at its top, 2 runs (71 atoms): 2,564 to 2,712 s each on 16 vCPUs (AMD EPYC).", "single points in our DFT code, with searches for lower electronic states, by r²SCAN+rVV10, rev-vdW-DF2, RPBE, 5 runs (1 to 71 atoms): 174 to 828 s each on 16 vCPUs (AMD EPYC).", "HSE06+rVV10 single point in our DFT code, started from r²SCAN+rVV10's, with searches for lower electronic states, 4 runs (1 to 71 atoms): 24 to 58 s each on one H200.", "single points in our DFT code, with searches for lower electronic states, by r²SCAN+rVV10 (70 atoms): 240 s on 16 vCPUs (AMD EPYC).", "r²SCAN+rVV10 relaxation of the solid metal in our DFT code (2 atoms): 12 s on 8 vCPUs (AMD EPYC)."]}